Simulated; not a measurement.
{"formula": "Li3CuTe2", "space_group": "Ibam", "property": "refractive index and optical absorption", "method": {"name": "r²SCAN by independent particles, moved to HSE06's gap, without excitons, local fields, phonons or spin–orbit coupling", "program": "dft", "known_error": "In our tests on 54 crystals with direct gaps over 1.2 eV, it missed the refractive index measured below the gap by 3% on average, while Abbe numbers were about a quarter too high, and absorption near the edge was often only half the measured."}, "notes": ["If p, d or f levels of Te form a band edge, spin–orbit coupling mixes them, which can brighten a weak or forbidden transition, though not one that parity forbids.", "The onsets share the error of HSE06's gap. In our tests on 80 compounds of Cu or Ag, HSE06 missed the measured gap by 0.35 eV on average, and was usually too narrow.", "The remaining notes are on the crystal's structure and ground state.", "r²SCAN puts Cu's and Ag's filled d levels too high, so such a compound's gap is typically 0.6 to 1.1 eV too narrow, and can close.", "With spin–orbit coupling a gap in r²SCAN is usually too narrow, so it needn't be nearer the real one than the gap without."], "caution": "Some of these results are doubtful; see the notes after them.", "structure": {"cell": {"a": 6.605, "b": 13.517, "c": 5.588}, "sites": [["Li", "4a", 0, 0, 0.25], ["Li", "8j", 0.175, 0.3287, 0], ["Cu", "4b", 0.5, 0, 0.25], ["Te", "8j", 0.2453, 0.6217, 0]], "relaxed_in": "r²SCAN", "starting_structure": "a calculated one from the Alexandria database"}, "values": {"refractive_index_at_long_wavelengths": 2.55, "electronic_permittivity": 6.48, "refractive_index_at_589_nm": 2.77, "refractive_index_at_589_nm_by_polarisation": {"along a": 2.79, "along b": 2.78, "along c": 2.73}, "birefringence_at_long_wavelengths": 0.048, "birefringence_at_589_nm": 0.067, "abbe_number": 8.4, "onset_of_direct_absorption_at_1_per_μm_eV": 2.93, "onset_above_band_gap_eV": 0.28, "onset_of_direct_absorption_at_10_per_μm_eV": 3.19, "direct_absorption_at_589_nm_per_μm": 0, "efficiency_of_an_ideal_solar_cell_0.5_μm_thick_by_direct_absorption_percent": 4.9}, "ground_state": {"method": "r²SCAN", "program": "dft", "energy_above_hull_meV_per_atom": 51, "magnetic_order": "none"}, "notes_on_the_results": {"notes": ["Every transition is moved up by 0.39 eV, which makes the least direct gap 2.85 eV, as in HSE06. The band gap in HSE06 is 2.65 eV, and without phonons nothing is absorbed between the two.", "The transition across r²SCAN's least direct gap, at Γ, is forbidden or nearly so: its Kane energy 2|p|²/m is under 0.01 eV. The first transition at that point whose mean Kane energy is 1 eV or more lies 0.07 eV higher.", "The polarisations' onsets lie close together: their spread, from where one reaches 1 per μm to where all do, is 0.07 eV.", "Up to 10 eV, the mean ε₂, smoothed by 0.1 eV, has peaks of 9.2 at 4.3 eV and 11 at 6.0 eV.", "Sunlight (AM1.5G) offers 4.5 mA/cm² above the band gap of 2.65 eV, of which a film 500 nm thick on a mirror, with no reflection at its front, absorbs 2.3 by direct transitions. With only the radiative loss of a perfect absorber with that gap, a film's efficiency would be 4.9%.", "Spin–orbit coupling, which is left out, narrows the least direct gap by 0.24 eV, and may move the onsets by as much. The Abbe number would be lower, with the edge so near to blue light."]}, "run_times": {"this_property": ["HSE06 single point with band energies (12 atoms, 48 k-points, bands at 6 k-points): 24 s on 16 vCPUs (Intel Xeon).", "r²SCAN single point with independent-particle optics (12 atoms, 75 k-points, 108 bands, k·p interpolation between the k-points): 69 s on 4 vCPUs (Intel Xeon).", "r²SCAN single point with independent-particle optics (12 atoms, 75 k-points, 1 k-point for the optics, 20 empty bands): 25 s on 4 vCPUs (Intel Xeon).", "Together these used 13 vCPU-minutes."]}}